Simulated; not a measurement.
{"formula": "CrO", "space_group": "Cccm", "property": "altermagnetism and spin splitting", "method": {"name": "r²SCAN+U (U = 1 eV on Cr)", "program": "dft", "known_error": "Its classing of a given order agreed with a second analysis for all 137 antiferromagnets in our tests, so it is as sure as the calculated order and structure."}, "notes": ["The remaining notes are on the crystal's structure and ground state.", "In our tests on oxides, the gap in r²SCAN with a U missed measured ones by 0.5 eV on average, and was about as often too wide as too narrow.", "r²SCAN+U can choose the wrong magnetic order, or give one to a crystal that really has none."], "caution": "The crystal's structure or ground state is in some doubt; see the notes after the results.", "structure": {"cell": {"a": 4.144, "b": 4.237, "c": 5.355}, "sites": [["Cr", "4e", 0.25, 0.25, 0], ["O", "4a", 0, 0, 0.25]], "relaxed_in": "r²SCAN+U (U = 1 eV on Cr)", "starting_structure": "a calculated one from the Materials Project"}, "values": {"is_altermagnet": false, "largest_spin_moment_within_a_sphere_μB": 2.87, "best_other_order_less_best_altermagnet_meV_per_magnetic_atom": -226}, "ground_state": {"method": "r²SCAN+U", "program": "dft", "energy_above_hull_meV_per_atom": 79, "magnetic_order": "antiferromagnetic"}, "notes_on_the_results": {"notes": ["In the calculated order, spins are opposed in all of the Cr–Cr pairs at 2.96 Å and in all at 3.39 Å. The real crystal's pattern can be another.", "It isn't an altermagnet, since a translation takes one spin's atoms to the other's, which makes the two spins' bands the same at every k-point. Of the orders that were searched, the best altermagnet lies 226 meV per Cr higher. That compares the best order of each sort on the structure and k-points of the search's rougher runs, and so leaves out what each gains by relaxing.", "The remaining notes are on the crystal's structure and ground state.", "The crystal's relaxation began in space group C2/c with 4 atoms in the primitive cell, and ended within 0.03 Å of the higher symmetry of space group Cccm.", "The lowest calculated mixture of competing phases rests on the fitted energy of Cr, with which that metal's compounds are usually off by 0.1 eV for each of its atoms, and seldom by over 0.3. Alloys and other metal-rich compounds of Cr are left out in r²SCAN+U, and one of them might lower the mixture.", "In rougher runs, whose k-points may differ, another magnetic order lies only 0.2 meV per Cr above the one that is given, and has a gap in r²SCAN+U that is about 0.5 eV wider."]}}